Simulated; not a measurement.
{"formula": "Co3Ga2Ge", "space_group": "Cmmm", "property": "surface energy and work function", "of": {"face": "(1 1 0)", "termination": "half a plane of Ge, with Co at 0.61 Å beneath it as cut"}, "method": {"name": "r²SCAN on a slab", "program": "dft", "known_error": "In our r²SCAN tests on four faces of Fe and Ni, work functions were 0.25 to 1.0 eV too low, and Fe's mean surface energy matched measurement; other magnets' are untested."}, "notes": ["The slab was started in the crystal's magnetic order, and no other was tried at the face.", "The surface stress is rough: in our test on one face of a metal, it went from 0.8 to 1.9 N/m with the mesh and the thickness.", "The moments are sizes, for each element's outermost atoms, however deep those lie. Each is within a sphere whose radius is about 0.4 of its atom's shortest bond, so a change in that bond at the face changes the value by that alone.", "The cut leaves half of one plane on each side, and a face that ends in a whole plane can have very different values.", "The slab is bare and stoichiometric. A learned potential (PET-OMat) chose its cut and starting positions, from which r²SCAN relaxed it. A reconstruction may have been missed, and no other thickness was tried.", "The remaining notes are on the crystal's structure and ground state.", "r²SCAN puts the magnetic metals Cr, Fe and Co too low in energy beside many of their compounds, so one that has been made can seem unstable, most of all where that element is among its competing phases.", "r²SCAN can give a metal moments that are too large, or that the real one lacks, and can choose the wrong order."], "values": {"surface_energy_J_per_m2": 1.64, "work_function_eV": 4.58, "tensile_surface_stress_averaged_over_directions_N_per_m": 2.2, "outer_atoms_move_out_from_slab_middle_A": {"Ge": -0.15}, "moment_within_spheres_of_topmost_atoms_μB": {"Co": 1.54}, "their_moment_within_spheres_in_the_crystal_μB": {"Co": 0.76}}, "structure": {"cell": {"a": 4.045, "b": 12.151, "c": 2.857}, "sites": [["Co", "2a", 0, 0, 0], ["Co", "4i", 0, 0.3396, 0], ["Ga", "4j", 0, 0.1706, 0.5], ["Ge", "2c", 0.5, 0, 0.5]], "relaxed_in": "r²SCAN", "starting_structure": "a calculated one from the Alexandria database", "slab": {"atoms": 36, "thickness_A": 11.5, "surface_cell": {"a": 5.71, "b": 7.01, "gamma": 66.0}}}, "ground_state": {"method": "r²SCAN", "program": "dft", "energy_above_hull_meV_per_atom": 56, "magnetic_order": "ferromagnetic"}, "notes_on_the_results": {"notes": ["The cut breaks 21.9 Co–Ga (2.48 Å), 21.9 Co–Ge (2.42 to 2.48 Å), 10.9 Co–Co (2.81 Å), 10.9 Ga–Ge (2.90 Å) and 5.5 Ga–Ga (2.79 Å) bonds per nm², for the two new faces together.", "Another cut of this face gives 1.75 J/m², as the mean of its two sides."]}, "run_times": {"this_property": ["The learned potential PET-OMat, first guess at the structure, which DFT may not use (6 atoms): 10 s on 4 vCPUs (AMD EPYC).", "The learned potential PET-OMat, screening and relaxations of candidate slabs, 4 runs (at most 96 atoms): from 28 s (1 face) to 3.3 min (13 faces) on 16 vCPUs, summing to 5.2 min.", "r²SCAN relaxation in a fixed cell (12 atoms, 117 k-points, spin-polarised, cell with vacuum, 4 steps): 75 s on 4 vCPUs (Intel Xeon Platinum 8488C).", "r²SCAN relaxation in a fixed cell, 3 runs (spin-polarised, cell with vacuum): from 2.4 min (18 atoms, 78 k-points, 8 steps) to 13 min (48 atoms, 28 k-points, 9 steps) on 16 vCPUs, summing to 22 min.", "r²SCAN single point (12 atoms, 266 k-points, spin-polarised, cell with vacuum): 95 s on 4 vCPUs (Intel Xeon 6975P-C).", "r²SCAN single point, 7 runs (spin-polarised): from 42 s (6 atoms, 2,907 k-points) to 6.6 min (36 atoms, 100 k-points, cell with vacuum) on 16 vCPUs, summing to 21 min.", "Together these used 13 vCPU-hours.", "These runs were for 4 cuts of its faces together."]}}